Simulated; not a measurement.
{"material": "Al0.83Sc0.17N with compensating vacancies on 2.08% of the cation sites and compensating vacancies on 2.08% of the N sites, stress-free", "series": ["Wurtzites with 1 anion vacancy and 1 cation vacancy, in a cell of 48 formula units, stress-free: the host changes", "Al0.83Sc0.17N with n anion vacancies and n cation vacancies, in a cell of 48 formula units, stress-free: the number n changes"], "method": "Plane-wave PAW DFT in our DFT code, with static nuclei, in a neutral periodic cell of 48 formula units, Al39Sc8N47. Structures were searched with the learned potential PET-MAD, which also proposed the steps, and relaxed on r²SCAN+rVV10's forces at the k-point (¼, ¼, ¼). Values in r²SCAN, PBEsol and LDA are each relaxed again in that functional, on its own lattice, and HSE06's are single points on the r²SCAN+rVV10 structures. Energies, gaps and charges are taken on four k-points that include Γ, after a search for lower electronic states, which also tries spin in the main method, and in the others if the gap is narrow. A gap is between the last filled and the first empty level there, a defect's included. The smooth cutoff is centred at 570 eV, or 510 eV in HSE06. The cell's size and c/a are free, and it keeps its hexagonal or cubic shape. The cations are in one fixed quasi-random arrangement. Coordinations are Hoppe's effective ones, with their weighted bond lengths. PET-MAD tried each compensating vacancy or guest anion on each site in turn, separately in each stress-free phase. The layered structure is the wurtzite's own cell, relaxed with each column's mean buckling held at zero, so it needn't be a minimum. Rock salt and zinc blende have a quasi-random arrangement of their own. Two cells' levels are lined up by the mean electrostatic potential at their N atoms. There is no vibrational, surface or interface energy.", "known_errors": ["The checks against measurements give mean differences, for r²SCAN+rVV10 unless another method is named. Our marks were set beforehand. A value's is in brackets, and changes between compositions or stresses have to be within 50% of their size, with 80% going the right way.", "The lattice constant a, against AlScN and GaScN films: 0.8% off on 13 values (mark 1%); the changes are 31% off; 9 of 9 go the right way. This met our marks.", "The ratio c/a, against AlScN, AlBN, GaScN and ZnMgO films: 0.9% off on 20 values (mark 1.5%); the changes are 33% off; 12 of 12 go the right way. This met our marks.", "The HSE06 gap, against AlScN, AlBN, AlYN and ZnMgO films: 12% off on 13 values (mark 10%); the changes are 39% off; 7 of 8 go the right way. This missed our marks.", "The dopant's share past which rock salt is lower than wurtzite, against where it first appears in films: 33% off on 4 values (mark 25%). This missed our marks. It's 49% against 35 to 40% in AlScN, 37% against 58% in ZnMgO, and 19% against 30% in AlCrN.", "Other dopants weren't checked, nor the effects of vacancies or strain.", "VASP's r²SCAN+rVV10 differs by 1% on 7 energies (of 339 meV per formula unit on average).", "In undoped crystals, on 33 energies (of 350 meV per formula unit on average), the differences from the RPA are 3% for r²SCAN+rVV10, 5% for r²SCAN, 9% for PBEsol, 6% for LDA and 4% for HSE06.", "A doped cell's stress-free phases are searched twice, the second time harder. So a lower form may remain.", "Another quasi-random arrangement of the dopants changed 36 energies between phases by 5% on average, and 27 meV per formula unit at most."], "energy_over_the_wurtzite_phase_meV_per_formula_unit": {"layered hexagonal (held flat)": {"r²SCAN+rVV10": 114.0, "r²SCAN": 124.3, "PBEsol": 81.3, "LDA": 74.1, "HSE06": 113.7, "methods_agree_on_the_sign": "yes"}, "rock salt": {"r²SCAN+rVV10": 154.9, "r²SCAN": 196.6, "PBEsol": 73.4, "LDA": 54.1, "HSE06": 154.5, "methods_agree_on_the_sign": "yes"}, "zinc blende": {"r²SCAN+rVV10": 90.8, "r²SCAN": 90.8, "PBEsol": 84.4, "LDA": 87.0, "HSE06": 95.7, "methods_agree_on_the_sign": "yes"}}, "lowest_of_these": {"r²SCAN+rVV10": "wurtzite", "r²SCAN": "wurtzite", "PBEsol": "wurtzite", "LDA": "wurtzite", "HSE06": "wurtzite"}, "changes": {"from": "AlN with Sc on 16.7% of the cation sites, stress-free", "the layered hexagonal (held flat) phase's energy over the wurtzite phase's, in meV per formula unit": {"r²SCAN+rVV10": -28.7, "r²SCAN": -29.0, "PBEsol": -24.0, "LDA": -23.9, "HSE06": -26.9, "methods_agree_on_the_sign": "yes"}, "the rock salt phase's energy over the wurtzite phase's, in meV per formula unit": {"r²SCAN+rVV10": -51.5, "r²SCAN": -53.5, "PBEsol": -45.0, "LDA": -45.5, "HSE06": -49.8, "methods_agree_on_the_sign": "yes"}, "the zinc blende phase's energy over the wurtzite phase's, in meV per formula unit": {"r²SCAN+rVV10": 14.7, "r²SCAN": 15.0, "PBEsol": 13.7, "LDA": 14.4, "HSE06": 15.4, "methods_agree_on_the_sign": "yes"}, "the wurtzite phase's gap, in eV": {"r²SCAN+rVV10": -2.92, "r²SCAN": -2.89, "PBEsol": -2.66, "LDA": -2.66, "HSE06": -3.1, "methods_agree_on_the_sign": "yes"}, "the wurtzite phase's last filled and first empty levels, in eV": {"HSE06": [1.13, -1.98]}}, "phases": {"wurtzite": {"search": "PET-MAD relaxed 171 starts, of which 162 kept this phase, and r²SCAN+rVV10 refined 6.", "r²SCAN+rVV10": {"a_A": 3.185, "c_A": 4.995, "c_over_a": 1.568, "mean_u": 0.3944, "least_and_most_buckling_of_a_column_A": [0.02, 0.69], "volume_per_cation_site_A3": 21.95, "by_element": {"Al": {"coordination": 3.9, "bond_A": 1.892, "bader_charge_e": 2.49}, "Sc": {"coordination": 3.9, "bond_A": 2.072, "bader_charge_e": 1.89}, "N": {"coordination": 3.8, "bond_A": 1.911, "bader_charge_e": -2.39}}}, "r²SCAN": {"a_A": 3.189, "c_A": 5.007}, "PBEsol": {"a_A": 3.193, "c_A": 4.995}, "LDA": {"a_A": 3.168, "c_A": 4.95}, "gap_eV": {"r²SCAN+rVV10": 1.34, "r²SCAN": 1.39, "PBEsol": 1.08, "LDA": 1.07, "HSE06": 2.06}, "lowest_sites_found": [{"what": "cation vacancy", "bonded_sites": ["N", "N", "N", "vacancy"], "nearest_vacancy_A": 1.9}, {"what": "anion vacancy", "bonded_sites": ["Al", "Al", "Sc", "vacancy"], "nearest_vacancy_A": 1.9}]}, "layered hexagonal (held flat)": {"r²SCAN+rVV10": {"a_A": 3.352, "c_A": 4.243, "c_over_a": 1.266, "mean_u": 0.5, "least_and_most_buckling_of_a_column_A": [0.0, 0.0], "volume_per_cation_site_A3": 20.64, "by_element": {"Al": {"coordination": 4.4, "bond_A": 1.946, "bader_charge_e": 2.52}, "Sc": {"coordination": 4.7, "bond_A": 2.094, "bader_charge_e": 1.87}, "N": {"coordination": 4.4, "bond_A": 1.964, "bader_charge_e": -2.4}}}, "r²SCAN": {"a_A": 3.356, "c_A": 4.25}, "PBEsol": {"a_A": 3.362, "c_A": 4.235}, "LDA": {"a_A": 3.336, "c_A": 4.194}, "gap_eV": {"r²SCAN+rVV10": 1.54, "r²SCAN": 1.59, "PBEsol": 1.18, "LDA": 1.19, "HSE06": 2.24}, "last_filled_and_first_empty_levels'_shifts_from_the_wurtzite_phase_eV": {"HSE06": [0.23, 0.4]}}, "rock salt": {"search": "PET-MAD relaxed 171 starts, of which 171 kept this phase, and r²SCAN+rVV10 refined 14.", "r²SCAN+rVV10": {"a_A": 4.135, "volume_per_cation_site_A3": 17.68, "by_element": {"Al": {"coordination": 5.7, "bond_A": 2.033, "bader_charge_e": 2.53}, "Sc": {"coordination": 5.8, "bond_A": 2.144, "bader_charge_e": 1.9}, "N": {"coordination": 5.7, "bond_A": 2.048, "bader_charge_e": -2.42}}}, "r²SCAN": {"a_A": 4.141}, "PBEsol": {"a_A": 4.139}, "LDA": {"a_A": 4.105}, "gap_eV": {"r²SCAN+rVV10": 1.86, "r²SCAN": 1.94, "PBEsol": 1.41, "LDA": 1.44, "HSE06": 2.52}, "last_filled_and_first_empty_levels'_shifts_from_the_wurtzite_phase_eV": {"HSE06": [-0.14, 0.32]}, "lowest_sites_found": [{"what": "cation vacancy", "bonded_sites": ["N", "N", "N", "N", "N", "vacancy"], "nearest_vacancy_A": 2.1}, {"what": "anion vacancy", "bonded_sites": ["Al", "Al", "Al", "Al", "Al", "vacancy"], "nearest_vacancy_A": 2.1}]}, "zinc blende": {"search": "PET-MAD relaxed 171 starts, of which 171 kept this phase, and r²SCAN+rVV10 refined 16.", "r²SCAN+rVV10": {"a_A": 4.451, "volume_per_cation_site_A3": 22.05, "by_element": {"Al": {"coordination": 3.9, "bond_A": 1.894, "bader_charge_e": 2.48}, "Sc": {"coordination": 3.8, "bond_A": 2.062, "bader_charge_e": 1.87}, "N": {"coordination": 3.8, "bond_A": 1.912, "bader_charge_e": -2.38}}}, "r²SCAN": {"a_A": 4.458}, "PBEsol": {"a_A": 4.458}, "LDA": {"a_A": 4.422}, "gap_eV": {"r²SCAN+rVV10": 0.87, "r²SCAN": 0.93, "PBEsol": 0.61, "LDA": 0.61, "HSE06": 1.52}, "last_filled_and_first_empty_levels'_shifts_from_the_wurtzite_phase_eV": {"HSE06": [0.12, -0.43]}, "lowest_sites_found": [{"what": "cation vacancy", "bonded_sites": ["N", "N", "N", "vacancy"], "nearest_vacancy_A": 1.9}, {"what": "anion vacancy", "bonded_sites": ["Al", "Al", "Sc", "vacancy"], "nearest_vacancy_A": 1.9}]}}, "r²SCAN+rVV10_structure_of_the_wurtzite_phase": {"cell_A": [[9.556, 0.0, 0.0], [0.0, 11.035, 0.0], [0.0, 0.0, 9.99]], "fractional_positions": {"Al": "0.0043 0.0003 0.0001; 0.1697 0.2451 0.9991; 0.0013 0.1638 0.2511; 0.1609 0.4104 0.2502; 0.9941 0.0009 0.5039; 0.1595 0.2534 0.5037; 0.9999 0.1666 0.7523; 0.1613 0.4113 0.7551; 0.0039 0.5021 0.9998; 0.1572 0.7561 0.0029; 0.0025 0.6707 0.2531; 0.1615 0.9221 0.2487; 0.9953 0.5008 0.5069; 0.1568 0.7548 0.5022; 0.9977 0.6679 0.7527; 0.1626 0.9203 0.7572; 0.4981 0.2528 0.0045; 0.3321 0.1724 0.2491; 0.5043 0.4088 0.2536; 0.5047 0.2483 0.4999; 0.3331 0.1620 0.7576; 0.3286 0.4881 0.0110; 0.5000 0.7170 0.0065; 0.5018 0.9259 0.2643; 0.5069 0.7456 0.5078; 0.4995 0.9238 0.6799; 0.8377 0.2472 0.0001; 0.6691 0.1653 0.2530; 0.6810 0.0042 0.5011; 0.8355 0.2507 0.5049; 0.6695 0.1677 0.7504; 0.8379 0.4173 0.7550; 0.6698 0.4963 0.0002; 0.8418 0.7534 0.0009; 0.8391 0.9211 0.2510; 0.6748 0.5000 0.5088; 0.8365 0.7524 0.5062; 0.6755 0.6707 0.7527; 0.8385 0.9178 0.7542", "Sc": "0.3200 0.0090 0.4738; 0.4995 0.4096 0.7487; 0.3292 0.6734 0.2401; 0.3290 0.4948 0.4857; 0.3261 0.6694 0.7499; 0.6500 0.0001 0.9942; 0.8374 0.4148 0.2466; 0.6713 0.6736 0.2491", "N": "0.9993 0.0035 0.1909; 0.1627 0.2477 0.1904; 0.9979 0.1651 0.4438; 0.1434 0.4118 0.4380; 0.9965 0.0039 0.6931; 0.1637 0.2478 0.6939; 0.0005 0.1659 0.9416; 0.1637 0.4148 0.9457; 0.0136 0.5101 0.1881; 0.1538 0.7605 0.1915; 0.9964 0.6645 0.4445; 0.1417 0.9115 0.4390; 0.0004 0.5009 0.6981; 0.1509 0.7576 0.6897; 0.9985 0.6644 0.9417; 0.1484 0.9081 0.9385; 0.3339 0.0033 0.2488; 0.5046 0.2461 0.1953; 0.3304 0.1947 0.4393; 0.5205 0.4122 0.4460; 0.3293 0.9985 0.6948; 0.5024 0.2321 0.6863; 0.3385 0.1866 0.9392; 0.5010 0.4212 0.9559; 0.3333 0.4843 0.2064; 0.5036 0.7762 0.1757; 0.3341 0.6833 0.4523; 0.5176 0.9131 0.4665; 0.3193 0.4932 0.6916; 0.5133 0.7568 0.7006; 0.3270 0.6591 0.9666; 0.6666 0.0005 0.2020; 0.8347 0.2365 0.1893; 0.6718 0.1659 0.4441; 0.8341 0.4160 0.4548; 0.6720 0.0014 0.6994; 0.8340 0.2517 0.6962; 0.6673 0.1764 0.9408; 0.8368 0.4160 0.9495; 0.6560 0.4988 0.1875; 0.8477 0.7590 0.1895; 0.6705 0.6660 0.4562; 0.8340 0.9157 0.4434; 0.6796 0.5073 0.6988; 0.8361 0.7539 0.6965; 0.6720 0.6673 0.9467; 0.8318 0.9167 0.9437"}}, "run_times": ["one phase's search with PET-MAD, and its r²SCAN+rVV10 relaxations in our DFT code, 6 runs (94 atoms): 441 to 2,354 s each on 8 vCPUs (Intel Xeon).", "one route's r²SCAN+rVV10 relaxations and elastic bands in our DFT code, with starts and steps from PET-MAD (94 atoms): 959 s on 8 vCPUs (Intel Xeon).", "r²SCAN+rVV10 single points in our DFT code, with a search for lower electronic states and Bader charges (94 atoms): 588 s on 8 vCPUs (AMD EPYC).", "the phases, bands and saddle relaxed again in r²SCAN, in our DFT code, with steps from PET-MAD (94 atoms): 720 s on 8 vCPUs (Intel Xeon).", "r²SCAN single points in our DFT code, with a search for lower electronic states (94 atoms): 388 s on 8 vCPUs (Intel Xeon).", "the phases, bands and saddle relaxed again in PBEsol, in our DFT code, with steps from PET-MAD (94 atoms): 855 s on 8 vCPUs (Intel Xeon).", "PBEsol single points in our DFT code, with a search for lower electronic states (94 atoms): 330 s on 8 vCPUs (Intel Xeon).", "the phases, bands and saddle relaxed again in LDA, in our DFT code, with steps from PET-MAD (94 atoms): 263 s on 8 vCPUs (AMD EPYC).", "LDA single points in our DFT code, with a search for lower electronic states (94 atoms): 160 s on 8 vCPUs (Intel Xeon).", "HSE06 single points in our DFT code, with a search for lower electronic states (94 atoms): 2,546 s on 16 vCPUs (AMD EPYC)."]}